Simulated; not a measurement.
{"molecule": "MoH6", "what": "The cross section and rate for the ionisation of molybdenum hexahydride by electrons, with its polarisability, in the gas", "formula": "H6Mo", "about": "Each species is calculated as one molecule in vacuum, in its lowest form found. Molecules are chosen to fill series, and some have never been made.", "series": ["The ions of MoX6, in the gas", "The ions of MoHₙ, in the gas", "The ions of MoH₆₋ₙFₙ, in the gas", "The ions of MoH₆₋ₙClₙ, in the gas"], "method": {"structure": "The lowest form found of the neutral, a singlet, from starts that the learned potential OrbMol-v2 proposed. It was relaxed in ωB97X-D3(BJ), in PySCF.", "cross_section": "The binary-encounter-Bethe (BEB) model of Kim and Rudd (Phys. Rev. A 50, 3954), a formula with no fitted constant, on the binding and kinetic energies of Hartree–Fock orbitals from PySCF 2.15.1. Those are in def2-TZVP. The level with the largest share (100%) of the orbital that ωB97X-D3(BJ)'s ion lacks is moved to ωB97M-V's vertical ionisation energy, as is any that lies above that, and the others keep Hartree–Fock's energies, which are often too deep. The rates depend strongly on those levels, so they're rougher than the peak. It's the total over all the ions that a collision gives, but leaves out excitation followed by autoionisation. Orbitals of like energies are listed together. Atoms beyond Ne have that basis uncontracted, and SBKJC core potentials, after Huo and Kim (Chem. Phys. Lett. 319, 576). Ionisation from those cores is left out.", "on_G₀W₀'s_levels": "The same sum, on ωB97X-D3(BJ)'s orbitals in that basis, with their binding energies from PySCF's G₀W₀ (density-fitted, by analytic continuation), and with no level moved. Each estimates a band of the photoelectron spectrum, without spin–orbit coupling, though beyond about 20 eV a real band often breaks up into satellites. Levels that DFT puts deeper than 40 eV only keep DFT's energies, and are marked so. A level's make-up is Löwdin's, in the free atoms' orbitals.", "dipole_and_polarisability": "ωB97M-V without its VV10 term, in PySCF, with all electrons in x2c-TZVPPall and diffuse functions. The polarisability is the electronic part alone, from the dipole in small static fields."}, "checks_against_measurements": ["On 1 measured peak cross section of a transition metal's compound, BEB on Hartree–Fock's levels is off by 0.30 Å² (2.0%), but that is too few to judge. BEB on G₀W₀'s levels is off by 9.7%.", "The rates, and the cross sections away from the peak, aren't checked.", "On 23 measured first photoelectron bands of transition metals' compounds (mostly closed shells), G₀W₀ is off by a mean of 0.25 eV (2.6%) and at most 0.7 eV, which passes the limit of 5% that was set beforehand. Their deeper levels aren't checked.", "On 16 measured polarisabilities (of hydrides, halides, three metallocenes and OsO4), ωB97M-V is off by a mean of 0.31 Å³ (3.6%), which passes the limit of 6% that was set beforehand, as do its trends. It had no case like this one, so this counts as unchecked."], "vertical_ionisation_energy_eV": {"ωB97M-V": 10.63, "PBE0-D3(BJ)": 10.55, "r²SCAN-D4": 10.54, "B2GP-PLYP-D3(BJ)": 10.74, "CCSD(T)": 10.7}, "Hartree–Fock_orbitals_[binding_eV,kinetic_eV,electrons]": [[11.8, 36.6, 4, "moved to the ionisation energy"], [12.3, 24.9, 2], [12.9, 24.7, 4], [15.3, 15.8, 2], [51.5, 49.8, 6], [82.9, 32.9, 2]], "BEB_cross_section_Å²": {"12 eV": 0.292, "15 eV": 1.54, "20 eV": 3.79, "30 eV": 6.45, "50 eV": 8.1, "70 eV": 8.3, "100 eV": 7.89, "200 eV": 6.09, "500 eV": 3.51, "1000 eV": 2.11}, "its_peak": {"eV": 66, "Å²": 8.31}, "BEB_rate_coefficient_for_Maxwellian_electrons_m³_per_s": {"kT = 2 eV": {"value": 2.2e-16, "with_the_methods'_highest_and_lowest_ionisation_energies": [2.1e-16, 2.3e-16]}, "kT = 3 eV": {"value": 1.9e-15, "with_the_methods'_highest_and_lowest_ionisation_energies": [1.9e-15, 2e-15]}, "kT = 5 eV": {"value": 1.3e-14, "with_the_methods'_highest_and_lowest_ionisation_energies": [1.3e-14, 1.3e-14]}, "kT = 10 eV": {"value": 6.5e-14, "with_the_methods'_highest_and_lowest_ionisation_energies": [6.4e-14, 6.5e-14]}}, "on_G₀W₀'s_levels": {"G₀W₀_levels_[binding_eV,kinetic_eV,electrons,make-up]": [[10.7, 36.6, 4, "70% Mo 4d, 29% H 1s"], [11.6, 26.8, 2, "53% H 1s, 39% Mo 4d"], [12.0, 26.4, 4, "63% H 1s, 34% Mo 4d"], [14.1, 15.8, 2, "76% H 1s"], [45.6, 49.8, 6, "97% Mo 4p", "DFT's"], [72.7, 33.1, 2, "95% Mo 4s", "DFT's"]], "BEB_cross_section_Å²": {"12 eV": 0.315, "15 eV": 1.89, "20 eV": 4.31, "30 eV": 7.03, "50 eV": 8.7, "70 eV": 8.88, "100 eV": 8.42, "200 eV": 6.48, "500 eV": 3.73, "1000 eV": 2.24}, "its_peak": {"eV": 64, "Å²": 8.89}, "BEB_rate_coefficient_for_Maxwellian_electrons_m³_per_s": {"kT = 2 eV": 2.6e-16, "kT = 3 eV": 2.3e-15, "kT = 5 eV": 1.5e-14, "kT = 10 eV": 7.2e-14}, "agreement": "Its first level, at 10.69 eV, is within 1% of ωB97M-V's vertical ionisation energy without its spin–orbit shift. Its peak is 7% above that on Hartree–Fock's levels, and its rate at kT = 3 eV is 17% above theirs."}, "in_ωB97M-V": {"dipole_moment_D": 1.69, "mean_polarisability_Å³": 7.31}, "atoms_in_ωB97X-D3(BJ)_Å": "Mo 0.000 0.000 0.000; H -0.711 -0.475 1.383; H 0.143 0.940 1.319; H 1.383 -0.855 -0.437; H 0.009 1.659 -0.281; H 0.935 -0.509 1.229; H -1.474 -0.794 -0.169", "run_times": ["ωB97X-D3(BJ) relaxations of a neutral species, with its vibrations, and its single points in four functionals and with spin–orbit coupling, and its ions at that structure, its Hartree–Fock orbitals and its dipole in small fields, in PySCF (7 atoms): 158 s on 4 vCPUs (Intel Xeon).", "ωB97X-D3(BJ) single points of a neutral and its cation, with the neutral's Hartree–Fock orbitals and G0W0 levels, in PySCF (7 atoms): 17 s on 4 vCPUs (Intel Xeon)."]}